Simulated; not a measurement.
{"formula": "TiTa2Sn", "space_group": "Cmcm", "property": "electric field gradients and quadrupole couplings", "method": {"name": "r²SCAN", "program": "dft", "known_error": "In our tests on 74 crystals, none a known magnet or with a U, 83 quadrupole couplings lay typically 10% from the measured ones, but small ones can be far off, and in four salts with nearly degenerate d orbitals Fe's Mössbauer splittings were mostly 1.6 to 3 times too large."}, "notes": ["The gradients are for atoms at rest. Vzz is the tensor's principal value of largest size. A coupling is the size of eQVzz/h, for the isotope's tabulated quadrupole moment Q (Stone, IAEA, INDC(NDS)-0833, 2021). A site's number counts its element's sites in the structure's order.", "Spin–orbit coupling is left out, which can move the gradients at and beside Ta and Sn. In our tests it moved some heavy elements' by next to nothing, and Bi's in Bi₂Se₃ by over half.", "The gradients are those of the magnetic state, whose order, uneven filling of the orbitals or slight distortion can give a site a gradient or an asymmetry that the structure's symmetry forbids. Where it makes a site's atoms differ, the largest is given. An NQR line leaves out the hyperfine field of that order, which would split it."], "caution": "Some of these results are doubtful; see the notes after them.", "values": {"sites": {"Ti": {"Vzz_1e21_V_per_m2": -2.91, "asymmetry": 0.61, "Vzz_axis": "along b (towards a neighbouring Sn)", "isotope": "49Ti", "quadrupole_coupling_size_MHz": 17.4, "highest_NQR_line_MHz": 3.57}, "Ta1": {"Vzz_1e21_V_per_m2": -8.43, "asymmetry": 0.05, "isotope": "181Ta", "quadrupole_coupling_size_MHz": 646, "highest_NQR_line_MHz": 138}, "Ta2": {"Vzz_1e21_V_per_m2": 11.4, "asymmetry": 0.45, "isotope": "181Ta", "quadrupole_coupling_size_MHz": 873, "highest_NQR_line_MHz": 183}, "Sn": {"Vzz_1e21_V_per_m2": 8.24, "asymmetry": 0.59}}}, "structure": {"cell": {"a": 4.468, "b": 19.516, "c": 3.526}, "sites": [["Ti", "4c", 0, 0.1837, 0.25], ["Ta", "4c", 0, 0.5557, 0.25], ["Ta", "4c", 0, 0.9386, 0.25], ["Sn", "4c", 0, 0.3284, 0.25]], "relaxed_in": "r²SCAN", "starting_structure": "a calculated one from the Alexandria database"}, "ground_state": {"method": "r²SCAN", "program": "dft", "energy_above_hull_meV_per_atom": 62, "magnetic_order": "antiferromagnetic"}, "notes_on_the_results": {"notes": ["At Ta1, Ta2 and Sn, a coarser mesh of k-points may change the gradient by up to a quarter, or by 0.04 × 10²¹ V/m² where it is small.", "The remaining notes are on the crystal's structure and ground state.", "DFT often gives a metal weak moments that the real one lacks, so this one's may not be real.", "In its magnetic order, a distortion strains the crystal by up to 0.3% and shifts atoms by up to 0.03 Å, which is averaged out in the structure that is given."]}, "run_times": {"this_property": ["r²SCAN single point with electric field gradients, 2 runs (16 atoms, spin-polarised): 1.9 min (324 k-points) and 4.3 min (660 k-points) on 16 vCPUs (AMD EPYC)."]}}